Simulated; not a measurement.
{"formula": "Sn3GeO8", "space_group": "Immm", "property": "phonon-limited carrier mobility", "of": {"carriers": "electrons"}, "method": {"name": "Iterated Boltzmann equation with all phonons and electron–phonon matrix elements in PBEsol at the structure given, dipoles and quadrupoles included, on bands that our own script fitted to HSE06's, without spin–orbit coupling", "program": "ABINIT 10.8.3, and our DFT code for HSE06's bands", "known_error": "It leaves out defects, dopants, polarons and two-phonon scattering, and in our tests ten mobilities of crystals without oxygen came out 0.7 to 3.2 times those measured, and those of KTaO₃'s and anatase's electrons, which lie in bands of d states, five and eight times."}, "notes": ["The mobility is the ordered model's. Order can split the bands' edges, and scattering by disorder is left out, so the disordered alloy's may be several times lower.", "The conductivity mass is the harmonic mean over three axes.", "The permittivities are PBEsol's, with its gap widened by 1.91 eV, as much as HSE06 widens it between PBEsol's edges. 1/ε∞ − 1/ε₀, together with the polar phonons' energy, sets how strongly those of long wavelength scatter. The polar phonons that scatter most may lie below the highest. At shorter wavelengths the scattering keeps more of PBEsol's own screening.", "Values without an axis are means over directions.", "The acoustic phonons' share is that of the resistivity's mean over directions, on the coarser mesh of wavevectors.", "The remaining notes are on the crystal's structure and ground state.", "The gap of an oxide of Zn, Cd, In or tetravalent Sn in r²SCAN is often half the real one."], "structure": {"cell": {"a": 6.239, "b": 6.609, "c": 6.627}, "sites": [["Sn", "2a", 0, 0, 0], ["Sn", "4f", 0.2494, 0.5, 0], ["Ge", "2b", 0, 0.5, 0.5], ["O", "4g", 0, 0.3028, 0], ["O", "4h", 0, 0.2028, 0.5], ["O", "8m", 0.2675, 0, 0.1874]], "relaxed_in": "r²SCAN", "starting_structure": "an ordered model of a disordered alloy, made by putting other elements into a structure from the Materials Project or the Crystallography Open Database and relaxing it with the learned potential PET-OMat"}, "values": {"drift_mobility_300K_cm2_per_V_s": 370, "drift_mobility_by_axis_300K_cm2_per_V_s": {"a": 450, "b": 350, "c": 310}, "weighted_mobility_300K_cm2_per_V_s": 42, "diffusion_coefficient_300K_cm2_per_s": 9.6, "momentum_relaxation_time_300K_fs": 50, "acoustic_branches_share_of_resistance_to_nearest_5_percent": 0, "conductivity_mass_300K_in_electron_masses": 0.24, "conductivity_mass_by_axis_300K_in_electron_masses": {"a": 0.21, "b": 0.25, "c": 0.27}, "density_of_states_mass_of_all_valleys_300K_in_electron_masses": 0.24, "effective_density_of_states_300K_1e19_per_cm3": 0.29, "modelled_seebeck_coefficient_at_1e18_per_cm3_300K_microvolt_per_K": -260, "modelled_highest_power_factor_300K_microwatt_per_cm_K2": 4.3, "electronic_permittivity": 4.1, "static_permittivity": 13.5, "highest_phonon_energy_meV": 98}, "ground_state": {"method": "r²SCAN", "program": "our DFT code", "energy_above_hull_meV_per_atom": 35, "magnetic_order": "none"}, "notes_on_the_results": {"notes": ["The electrons lie in one valley at Γ.", "The Seebeck coefficient and the power factor are from a model with these carriers alone, in which the conductivity is a power of the energy, fitted to the Boltzmann equation's solution. The power factor is the highest within the doping that the model covers, at about 3 × 10¹⁸ per cm³. The model leaves out scattering by dopants, screening by their carriers, and phonon drag. In our tests on 19 samples of seven crystals, within the doping that it covers, the model gave 0.3 to 1.4 times the measured Seebeck coefficients, and typically 0.8 times. It gave 1.2 to 6 times four measured power factors.", "With PBEsol's own bands (conductivity mass 0.2 mₑ) and electronic permittivity (4.8), the mobility would be about 1.4 times as high. With a third as many wavevectors for the carriers, the mobility is 3% higher. That is for the mean. The coarser mesh gives 460 along a, 360 along b and 310 along c."]}, "run_times": {"this_property": ["ABINIT, PBEsol search for band valleys with its ground state (12 atoms): 14 min on 32 vCPUs (AMD EPYC).", "ABINIT, PBEsol DFPT electron–phonon coupling with its ground state and iterative Boltzmann mobilities (12 atoms, 3×3×3 q-mesh, k-meshes up to 58×58×58 near the band edge): 7.0 h on 60 vCPUs (Intel Xeon)."]}}